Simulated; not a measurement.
{"series": "On surfaces of HfO₂ that end in a halide, a metal atom takes 3 Me₂amd in exchange for the surface's halide", "what_changes": "the face or the site", "about": "These values are gathered from the members' own records, and the series may have further members that aren't given here. A pair of members is compared in the methods that have both. The methods disagree on it if two put it in opposite orders, each by more than any stated margin, and it's otherwise too close to tell if one is within that margin. Signs are counted likewise. A percentage is null where the mean size is within the margin. Agreement between methods doesn't show that they're right.", "quantities": [{"quantity": "the energy to take up the last ligand from its acid, in eV", "methods_and_checks": ["A model of a step in thermal atomic layer etching. Materials and reagents are varied systematically, so this pair needn't be a known or workable etch. Each value is the energy of its equation's right side less the left, so a large positive one is a very unfavourable step. What isn't in square brackets is a gas. Each gas is the one written molecule, though some would condense or form dimers, as those of Al and Ga do strongly. Plane-wave PAW DFT, with no zero-point terms. Learned potentials proposed the structures, r²SCAN+rVV10 converged them, and any other method is a single point on those. RPBE has no dispersion term, so can put a state that dispersion binds, as it does a large adsorbed molecule, far too high. This sort missed our check against the temperatures at which chlorosilanes and TiCl₄ begin to etch fluoride powders, which tests only an order. Over 17 cases, the energy of an atom's whole removal from one flat face in r²SCAN+rVV10 put 28 of 38 like pairs (74%) in the measured order, where the mark was 75% and chance gives 50%. Those cases rest on seven slabs, and no other ligand or sort of surface was tested. With two or more ligands on the atom, one search alone can miss a far lower form. "], "members": [{"member": "amorphous HfO₂ with 6.7 F per nm²", "note": "[Hf with 2 Me₂amd] + H(Me₂amd) → [Hf with 3 Me₂amd] + HF. It starts from a rebuilt surface, 0.21 eV below the prepared one in r²SCAN+rVV10, in which the Hf atom has 5 F and 1 O as neighbours. An O and an F beside that atom have traded sites. With 3 Me₂amd, 1 of the surface's own O has changed site. That state's energy includes this, on which the methods can differ much. Me₂amd is N,N'-dimethylacetamidinate. The whole face can rebuild to a lower form. Its own record lists a doubt.", "r²SCAN+rVV10": 0.43, "HSE06-D3(BJ)": 0.23, "rev-vdW-DF2": 0.44, "RPBE": 1.41, "ωB97M-V": 0.31}, {"member": "chlorinated monoclinic HfO₂(-111), with 9.2 Cl per nm²", "note": "[Hf with 2 Me₂amd] + H(Me₂amd) → [Hf with 3 Me₂amd] + HCl. It starts from a rebuilt surface, 0.76 eV below the prepared one in r²SCAN+rVV10, in which the Hf atom has already come out onto the surface, 3.2 Å from its site, and has 5 Cl and 1 O as neighbours. Some O and Cl have also changed sites. With 2 Me₂amd, 1 of the surface's own Cl has gone to a new site, and that state's energy includes this, on which the methods can differ much. With 3 Me₂amd, 1 of the surface's own O has changed site. That state's energy includes this, on which the methods can differ much. With 3 Me₂amd, the Hf atom has moved 4.5 Å from its place in the rebuilt surface, and is already partly removed. Me₂amd is N,N'-dimethylacetamidinate. Its own record lists a doubt.", "r²SCAN+rVV10": 0.69, "HSE06-D3(BJ)": 0.7, "rev-vdW-DF2": 0.51, "ωB97M-V": 0.77}, {"member": "fluorinated monoclinic HfO₂(-111), with 18.3 F per nm²", "note": "[Hf with 2 Me₂amd] + H(Me₂amd) → [Hf with 3 Me₂amd] + HF. It starts from a rebuilt surface, 1.19 eV below the prepared one in r²SCAN+rVV10, in which the Hf atom has already come out onto the surface, 6.3 Å from its site, and has 6 F as neighbours. An O and an F have also traded sites 8 Å from that atom, which gives 0.2 eV of that gain. With 2 Me₂amd, 1 of the surface's own O has changed site. That state's energy includes this, on which the methods can differ much. With 3 Me₂amd, 1 of the surface's own O has changed site. That state's energy includes this, on which the methods can differ much. Me₂amd is N,N'-dimethylacetamidinate. The whole face can rebuild to a lower form. Its own record lists a doubt.", "r²SCAN+rVV10": 0.49, "HSE06-D3(BJ)": 0.51, "rev-vdW-DF2": 0.6, "RPBE": 2.11, "ωB97M-V": 0.33}]}, {"quantity": "the energy for the atom to leave with its ligands, in eV", "methods_and_checks": ["A model of a step in thermal atomic layer etching. Materials and reagents are varied systematically, so this pair needn't be a known or workable etch. Each value is the energy of its equation's right side less the left, so a large positive one is a very unfavourable step. What isn't in square brackets is a gas. Each gas is the one written molecule, though some would condense or form dimers, as those of Al and Ga do strongly. Plane-wave PAW DFT, with no zero-point terms. Learned potentials proposed the structures, r²SCAN+rVV10 converged them, and any other method is a single point on those. RPBE has no dispersion term, so can put a state that dispersion binds, as it does a large adsorbed molecule, far too high. This sort missed our check against the temperatures at which chlorosilanes and TiCl₄ begin to etch fluoride powders, which tests only an order. Over 17 cases, the energy of an atom's whole removal from one flat face in r²SCAN+rVV10 put 28 of 38 like pairs (74%) in the measured order, where the mark was 75% and chance gives 50%. Those cases rest on seven slabs, and no other ligand or sort of surface was tested. With two or more ligands on the atom, one search alone can miss a far lower form. "], "members": [{"member": "amorphous HfO₂ with 6.7 F per nm²", "note": "[Hf with 3 Me₂amd] → [vacancy] + HfF(Me₂amd)₃. It starts from a rebuilt surface, 0.21 eV below the prepared one in r²SCAN+rVV10, in which the Hf atom has 5 F and 1 O as neighbours. An O and an F beside that atom have traded sites. With 3 Me₂amd, 1 of the surface's own O has changed site. That state's energy includes this, on which the methods can differ much. Around the vacancy, 1 of the surface's own O has changed site. That state's energy includes this, on which the methods can differ much. The whole face can rebuild to a lower form. Its own record lists a doubt.", "r²SCAN+rVV10": 5.08, "HSE06-D3(BJ)": 5.13, "rev-vdW-DF2": 4.11, "RPBE": 0.41, "ωB97M-V": 5.38}, {"member": "chlorinated monoclinic HfO₂(-111), with 9.2 Cl per nm²", "note": "[Hf with 3 Me₂amd] → [vacancy] + HfCl(Me₂amd)₃. It starts from a rebuilt surface, 0.76 eV below the prepared one in r²SCAN+rVV10, in which the Hf atom has already come out onto the surface, 3.2 Å from its site, and has 5 Cl and 1 O as neighbours. Some O and Cl have also changed sites. With 3 Me₂amd, 1 of the surface's own O has changed site. That state's energy includes this, on which the methods can differ much. With 3 Me₂amd, the Hf atom has moved 4.5 Å from its place in the rebuilt surface, and is already partly removed. Around the vacancy, 1 of the surface's own O has changed site. That state's energy includes this, on which the methods can differ much. Its own record lists a doubt.", "r²SCAN+rVV10": 2.02, "HSE06-D3(BJ)": 2.32, "rev-vdW-DF2": 1.71, "ωB97M-V": 2.31}, {"member": "fluorinated monoclinic HfO₂(-111), with 18.3 F per nm²", "note": "[Hf with 3 Me₂amd] → [vacancy] + HfF(Me₂amd)₃. It starts from a rebuilt surface, 1.19 eV below the prepared one in r²SCAN+rVV10, in which the Hf atom has already come out onto the surface, 6.3 Å from its site, and has 6 F as neighbours. An O and an F have also traded sites 8 Å from that atom, which gives 0.2 eV of that gain. With 3 Me₂amd, 1 of the surface's own O has changed site. That state's energy includes this, on which the methods can differ much. The whole face can rebuild to a lower form. Its own record lists a doubt.", "r²SCAN+rVV10": 4.06, "HSE06-D3(BJ)": 3.97, "rev-vdW-DF2": 3.1, "RPBE": -0.55, "ωB97M-V": 4.3}]}, {"quantity": "the energy of the whole removal from this site, in eV", "methods_and_checks": ["A model of a step in thermal atomic layer etching. Materials and reagents are varied systematically, so this pair needn't be a known or workable etch. Each value is the energy of its equation's right side less the left, so a large positive one is a very unfavourable step. What isn't in square brackets is a gas. Each gas is the one written molecule, though some would condense or form dimers, as those of Al and Ga do strongly. Plane-wave PAW DFT, with no zero-point terms. Learned potentials proposed the structures, r²SCAN+rVV10 converged them, and any other method is a single point on those. RPBE has no dispersion term, so can put a state that dispersion binds, as it does a large adsorbed molecule, far too high. This sort missed our check against the temperatures at which chlorosilanes and TiCl₄ begin to etch fluoride powders, which tests only an order. Over 17 cases, the energy of an atom's whole removal from one flat face in r²SCAN+rVV10 put 28 of 38 like pairs (74%) in the measured order, where the mark was 75% and chance gives 50%. Those cases rest on seven slabs, and no other ligand or sort of surface was tested. With two or more ligands on the atom, one search alone can miss a far lower form. "], "members": [{"member": "amorphous HfO₂ with 6.7 F per nm²", "note": "[surface] + 3 H(Me₂amd) → [vacancy] + HfF(Me₂amd)₃ + 3 HF. It starts from a rebuilt surface, 0.21 eV below the prepared one in r²SCAN+rVV10, in which the Hf atom has 5 F and 1 O as neighbours. An O and an F beside that atom have traded sites. Around the vacancy, 1 of the surface's own O has changed site. That state's energy includes this, on which the methods can differ much. The whole face can rebuild to a lower form. Its own record lists a doubt.", "r²SCAN+rVV10": 5.77, "HSE06-D3(BJ)": 5.39, "rev-vdW-DF2": 4.95, "RPBE": 4.36, "ωB97M-V": 5.75}, {"member": "chlorinated monoclinic HfO₂(-111), with 9.2 Cl per nm²", "note": "[surface] + 3 H(Me₂amd) → [vacancy] + HfCl(Me₂amd)₃ + 3 HCl. It starts from a rebuilt surface, 0.76 eV below the prepared one in r²SCAN+rVV10, in which the Hf atom has already come out onto the surface, 3.2 Å from its site, and has 5 Cl and 1 O as neighbours. Some O and Cl have also changed sites. Around the vacancy, 1 of the surface's own O has changed site. That state's energy includes this, on which the methods can differ much. Its own record lists a doubt.", "r²SCAN+rVV10": 2.75, "HSE06-D3(BJ)": 3.07, "rev-vdW-DF2": 2.35, "RPBE": 1.64, "ωB97M-V": 2.81}, {"member": "fluorinated monoclinic HfO₂(-111), with 18.3 F per nm²", "note": "[surface] + 3 H(Me₂amd) → [vacancy] + HfF(Me₂amd)₃ + 3 HF. It starts from a rebuilt surface, 1.19 eV below the prepared one in r²SCAN+rVV10, in which the Hf atom has already come out onto the surface, 6.3 Å from its site, and has 6 F as neighbours. An O and an F have also traded sites 8 Å from that atom, which gives 0.2 eV of that gain. The whole face can rebuild to a lower form. Its own record lists a doubt.", "r²SCAN+rVV10": 4.02, "HSE06-D3(BJ)": 3.71, "rev-vdW-DF2": 3.5, "RPBE": 3.41, "ωB97M-V": 3.95}], "agreement": {"margin": 0.03, "all methods but RPBE": {"on_each_member's_sign": {"agree": 3, "disagree": 0}, "on_each_pair's_order": {"agree": 3, "disagree": 0}}, "all methods": {"on_each_member's_sign": {"agree": 3, "disagree": 0}, "on_each_pair's_order": {"agree": 3, "disagree": 0}}, "HSE06-D3(BJ) against r²SCAN+rVV10": {"on_each_member's_sign": {"agree": 3, "disagree": 0}, "on_each_pair's_order": {"agree": 3, "disagree": 0}, "mean_difference": -0.123, "mean_absolute_difference_as_percent_of_the_mean_size": 8.1, "mean_absolute_difference_in_changes_between_members_as_percent_of_their_mean_size": 23.2}, "rev-vdW-DF2 against r²SCAN+rVV10": {"on_each_member's_sign": {"agree": 3, "disagree": 0}, "on_each_pair's_order": {"agree": 3, "disagree": 0}, "mean_difference": -0.58, "mean_absolute_difference_as_percent_of_the_mean_size": 13.9, "mean_absolute_difference_in_changes_between_members_as_percent_of_their_mean_size": 13.9}, "ωB97M-V against r²SCAN+rVV10": {"on_each_member's_sign": {"agree": 3, "disagree": 0}, "on_each_pair's_order": {"agree": 3, "disagree": 0}, "mean_difference": -0.01, "mean_absolute_difference_as_percent_of_the_mean_size": 1.2, "mean_absolute_difference_in_changes_between_members_as_percent_of_their_mean_size": 4.3}, "RPBE against r²SCAN+rVV10": {"on_each_member's_sign": {"agree": 3, "disagree": 0}, "on_each_pair's_order": {"agree": 3, "disagree": 0}, "mean_difference": -1.04, "mean_absolute_difference_as_percent_of_the_mean_size": 25.0, "mean_absolute_difference_in_changes_between_members_as_percent_of_their_mean_size": 26.5}}}]}